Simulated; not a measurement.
{"formula": "Ba4Ga2O7", "space_group": "P2_1/c", "property": "Bader charges", "method": {"name": "r²SCAN, with Bader's analysis of the density", "program": "our DFT code", "known_error": "In our tests on over 100 crystals, our DFT code's and VASP's mean charges of an element differed by 0.01 e in the median, and by about 0.3 e at most, in perchlorates, where our DFT code's match a calculation with all the electrons."}, "notes": ["A Bader charge is not an oxidation state: in a salt it's usually smaller, and in an alloy it also counts how the atoms share the space.", "Our own script averages the atoms' charges, and gives any maximum of the density on a bond between two like atoms of a non-metal or metalloid to those atoms.", "The remaining notes are on the crystal's structure and ground state.", "The gap in r²SCAN is typically 20 to 30% too narrow, by our tests."], "structure": {"cell": {"a": 17.72, "b": 10.683, "c": 7.293, "beta": 98.77}, "sites": [["Ba", "4e", 0.0773, 0.0841, 0.6754], ["Ba", "4e", 0.0964, 0.7144, 0.5066], ["Ba", "4e", 0.2452, 0.2142, 0.9566], ["Ba", "4e", 0.2503, 0.5452, 0.7945], ["Ba", "4e", 0.4043, 0.7365, 0.5486], ["Ba", "4e", 0.4194, 0.1044, 0.6696], ["Ga", "4e", 0.0661, 0.0737, 0.2036], ["Ga", "4e", 0.2652, 0.5599, 0.299], ["Ga", "4e", 0.4106, 0.071, 0.187], ["O", "2a", 0, 0, 0], ["O", "4e", 0.0064, 0.6559, 0.1816], ["O", "4e", 0.1001, 0.5682, 0.8381], ["O", "4e", 0.1418, 0.1848, 0.1793], ["O", "4e", 0.1827, 0.5344, 0.4186], ["O", "4e", 0.2609, 0.0613, 0.6176], ["O", "4e", 0.2842, 0.7196, 0.2319], ["O", "4e", 0.3445, 0.1773, 0.2837], ["O", "4e", 0.3524, 0.0023, 0.9682], ["O", "4e", 0.4254, 0.5638, 0.8481], ["O", "4e", 0.4946, 0.1603, 0.1497]], "relaxed_in": "r²SCAN", "starting_structure": "a measured one from the Crystallography Open Database"}, "values": {"mean_charges_e": {"Ba": 1.56, "Ga": 1.82, "O": -1.41}, "mean_basin_volumes_Å3": {"Ba": 24.0, "Ga": 9.1, "O": 16.2}}, "ground_state": {"method": "r²SCAN", "program": "our DFT code", "energy_above_hull_meV_per_atom": 0, "magnetic_order": "none"}, "run_times": {"this_property": ["Our DFT code, r²SCAN single point with Bader charges (78 atoms, 30 k-points): 59 s on 16 vCPUs (AMD EPYC)."]}}